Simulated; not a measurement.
{"formula": "HfO2", "space_group": "Pca2_1", "property": "point defect", "of": {"defect": "Fe on Hf's site"}, "method": {"name": "r²SCAN supercell at one k-point, searched from several starting structures in PBEsol, relaxed in VASP, given its energies by single points in our DFT code, corrected for its size, and set against HSE06's band edges, with VASP's changes of energy in a larger supercell of 192 atoms", "program": "VASP 6.6.1 for the supercells' structures, with our DFT code for their energies, our DFT code for the band edges and the permittivity, and pydefect 0.10.1 for the correction", "known_error": "Twenty-nine levels of Ti to Cu, nearly all in tetrahedral semiconductors, were 0.2 eV from measured ones on average, but both in gaps of over 3.5 eV were 0.8 too high; formation energies were 0.5 eV off for Schottky and Frenkel pairs, nearly all in halides, and a like calculation of neutral oxygen vacancies was 0.8 eV off; those tests had no larger supercell. This method failed a later check on 3d metals on a host atom's site, though it would have passed without the cases in Ge. It missed 8 of 35 measured levels, and we allowed at most a fifth. With each missed one put at a band edge, it was off by 19% of the gap on average, and a guess of mid-gap by 23%. That leaves out 10 more, which it hadn't been run for. Of the 19 in hosts other than Ge it missed 1, and was off by 10%, against that guess's 24%. All those tests but the oxygen vacancies' had VASP's energies for the supercells, and not our DFT code's. The cells weren't relaxed again in our DFT code, which would usually change the energies only slightly. A capture's relaxation and emission peak are more sensitive to that."}, "notes": ["Charges from +4 to −4 were calculated, in a supercell of 96 atoms whose images lie 10.5 Å apart. There, at one mean-value k-point, away from Γ, VASP relaxed 114 defect structures with PBEsol, and then, with r²SCAN, the best at each charge that the defect held. A relaxation stops, often at its first step in the second functional, once it is predicted to gain under 4 meV more in the first or 8 meV in the second, and that gain is counted. One that runs out of steps may have up to 50 meV left. The size correction (after Kumagai and Oba) uses a static permittivity of 19 to 24 by axis.", "The remaining notes are on the crystal's structure and ground state.", "The gap in r²SCAN is typically 20 to 30% too narrow, by our tests."], "caution": "Some of these results are doubtful; see the notes after them.", "structure": {"cell": {"a": 5.247, "b": 5.031, "c": 5.06}, "sites": [["Hf", "4a", 0.0325, 0.233, 0], ["O", "4a", 0.133, 0.43, 0.3602], ["O", "4a", 0.2321, 0.9611, 0.7499]], "relaxed_in": "r²SCAN", "starting_structure": "a calculated one from the Materials Project"}, "values": {"host_band_gap_eV": 6.08, "stable_charges": null, "transition_levels": [{"charges": "+3/+2", "above_valence_band_eV": null, "below_conduction_band_eV": null}, {"charges": "+2/+1", "above_valence_band_eV": null, "below_conduction_band_eV": null}, {"charges": "+1/0", "above_valence_band_eV": 1.21, "below_conduction_band_eV": 4.87}, {"charges": "0/-1", "above_valence_band_eV": 1.43, "below_conduction_band_eV": 4.65}, {"charges": "-1/-2", "above_valence_band_eV": 3.75, "below_conduction_band_eV": 2.34}, {"charges": "-2/-3", "above_valence_band_eV": 5.44, "below_conduction_band_eV": 0.65}, {"charges": "-3/-4", "above_valence_band_eV": 5.58, "below_conduction_band_eV": 0.5}], "formation_energy_with_fermi_level_at_valence_band_top_eV": {"+4": 0.24, "+3": -0.1, "+2": null, "+1": 0.67, "0": 1.88, "-1": 3.31, "-2": 7.06, "-3": 12.49, "-4": 18.07}, "formation_energy_with_fermi_level_in_mid_gap_eV": 0.27, "growth_for_these_energies": {"favours_the_defect": "most", "chemical_potentials_from_elements_at_0_K_eV": {"Fe": -2.57, "Hf": -9.14}, "in_equilibrium_with": ["O₂ gas at 1000 K and 1 bar", "solid Fe₂O₃ from the Materials Project"]}, "unpaired_electrons": {"+3": null, "+2": null, "+1": 3, "0": 4, "-1": 5, "-2": 4, "-3": 3, "-4": 2}, "capture_of_a_carrier": {"charge_before": -2, "captures": "hole", "zero_phonon_line_eV": 3.75, "relaxation_energy_eV": 0.87, "mean_phonon_energy_meV": 68, "huang_rhys_factor": 12.8, "classical_barrier_to_nonradiative_capture_eV": 2.39, "emission_peak_if_radiative_eV": 2.88, "emission_width_at_300_K_eV": 0.61}}, "ground_state": {"method": "r²SCAN", "program": "our DFT code", "energy_above_hull_meV_per_atom": 20, "magnetic_order": "none"}, "notes_on_the_results": {"notes": ["Aligned by the mean electrostatic potential, HSE06's valence-band top lies 0.71 eV below r²SCAN's, and its conduction-band bottom 0.47 eV above r²SCAN's, whose gap is 4.90 eV with the supercell's settings. These values leave out spin–orbit coupling, which narrows the ground state's gap by 0.05 eV. Unless it is said below, a deep level stays put while those edges move, so its depth changes by that edge's shift.", "The formation energies and levels are from single points in our DFT code with r²SCAN, at the same k-point, on the structures that VASP relaxed: the perfect cell's and the defect's at charges of +4, +3, +2, +1, 0, −1, −2, −3 and −4. The elements' energies are our DFT code's too, as the chemical potentials are. The structures, the spins, the orbitals that decide which states count, the changes in the larger supercell and the relaxation that follows a capture are VASP's. So are r²SCAN's own gap and band edges above, and the energy by which the perfect crystal traps a carrier, which therefore compares only roughly with the energies here.", "With r²SCAN, VASP also relaxed the states that are stable or nearly so in a larger supercell, of 192 atoms whose images lie 14.3 Å apart, and corrected them likewise. That changed their energies by +0.03 eV at +3, +0.06 eV at +2, +0.02 eV at +1, +0.01 eV at 0, 0.00 eV at −1, +0.05 eV at −2, +0.03 eV at −3 and +0.09 eV at −4. The results include those changes, while the structures, the relaxation that follows a capture and any other state's energy are the first cell's. Counting from the valence-band top, the first cell alone gave (+3/+1) at 0.38 eV; (+1/0) at 1.23 eV; (0/−1) at 1.43 eV; (−1/−2) at 3.71 eV; (−2/−3) at 5.46 eV; (−3/−4) at 5.52 eV. Not all of that is settled.", "At a charge of −2, with four unpaired electrons and 94% of the atoms' spin on one Fe, it has 6 O at 2.02 to 2.38 Å, where Hf had 7 O at 2.03 to 2.24 Å (of which 1 O is now 2.59 Å away). At a charge of −3, with three unpaired electrons and 90% of the atoms' spin on one Fe, it has 4 O at 2.01 to 2.32 Å, where Hf had 7 O at 2.03 to 2.24 Å (of which 3 O are now 2.49 to 3.19 Å away), and lies 0.7 Å off the site. At a charge of −1, with five unpaired electrons and 85% of the atoms' spin on one Fe, it has 6 O at 1.93 to 2.27 Å, where Hf had 7 O at 2.03 to 2.24 Å (of which 1 O is now 2.61 Å away). At a charge of 0, with four unpaired electrons and 87% of the atoms' spin on one Fe, it has 5 O at 1.81 to 2.06 Å, where Hf had 7 O at 2.03 to 2.24 Å (of which 2 O are now 2.40 to 2.81 Å away), and lies 0.3 Å off the site. At a charge of −4, with two unpaired electrons and 82% of the atoms' spin on one Fe, it has 3 O at 1.90 to 2.02 Å, where Hf had 7 O at 2.03 to 2.24 Å (of which 4 O are now 2.67 to 3.54 Å away), and lies 1.1 Å off the site.", "At a charge of +4 it or the atoms near it can rearrange, but the best such structure that was found misses being stable by 0.34 eV where it comes nearest: it has 6 O at 1.69 to 2.07 Å, where Hf had 7 O at 2.03 to 2.24 Å (of which 1 O is now 2.70 Å away), and lies 0.4 Å off the site, and one O atom has moved 1.4 Å off its site, and two O have formed a bond of 1.46 Å.", "At a charge of −2 the defect can capture a hole from the valence-band top, which frees 3.75 eV. The atoms then move, by 1.5 amu^½ Å in mass-weighted distance, and give 0.87 eV to phonons, so the emission peaks at 2.88 eV. Of that relaxation, 0.31 eV is the correction for the cell's size, mostly for the ions' polarisation beyond it. The motion and its forces are only those within the cell. By the forces that set off that motion, the phonons' mean energy is 68 meV, and so the Huang–Rhys factor is 13. That makes the band 0.57 eV wide at half its height in the cold, and 0.61 eV at 300 K. The two states' parabolas cross 2.4 eV up, which is the classical barrier to capture without light. Any error in HSE06's gap passes into these energies. Stiff modes rule the phonons' mean energy, so the Huang–Rhys factor is a lower bound. This isn't the light of a transition within Fe's own d or f shells, which wasn't calculated. The hole is taken from its band's edge, though by this method it first traps itself in this crystal, by 0.57 eV, which would lower the zero-phonon line by as much. In our tests in GaN, this method's emission peaks were 0.15 to 0.9 eV too low.", "At a charge of 0 at least one starting structure didn't settle, or rearranged the whole cell, and is left out. Where Fe has a partly filled d or f shell, its levels are less sure, since r²SCAN misplaces such a shell. At a charge of +2 a state with two unpaired electrons lay lowest in PBEsol, but had some of its charge in a band. So the one that was kept, with no unpaired electrons, may be an excited state, and that charge more stable than it seems. At a charge of +4 a state with four unpaired electrons lay lowest in PBEsol, but had some of its charge in a band. So the one that was kept, with no unpaired electrons, may be an excited state, and that charge more stable than it seems. At a charge of +3 a state with five unpaired electrons lay lowest in PBEsol, but had some of its charge in a band. So the one that was kept, with one unpaired electron, may be an excited state, and that charge more stable than it seems.", "The closed shell at a charge of +2 came out unstable beside a stable open one, from whose structure it wasn't started. So a lower form or spin of it may have been missed, and its energy and levels aren't settled.", "These numbers aren't settled, and are only for information. The charges that came out stable are +3, +1, 0, −1, −2, −3 and −4. With the Fermi level at the valence-band top, the formation energy came out at 1.56 eV at a charge of +2. Counted from the valence-band top, the runs put the level (+3/+1) at 0.38 eV.", "O₂ is taken as no richer than at 1000 K and 1 bar, and all else is at 0 K. With the Fermi level less than 0.03 eV above the valence-band top, or less than 2.77 eV below the conduction-band bottom, its energy is below zero, so it would form until it had pushed the Fermi level back.", "By this method, the last electron at a charge of −4 is bound hardly more deeply, if at all, than one that traps itself in the perfect crystal, which gains 0.36 eV with its self-interaction avoided. So it may belong or pass to the host, and that charge may not be stable. The charges 0 and −3 are stable by 0.11 eV at most, which is within this method's error, so they may not all be stable. Its structure at a charge of +3, +2 and +1 isn't described here, and may differ by bonds that are broken or made. Only the nearest neighbours are listed, so longer bonds may be left out. HSE06 often makes so wide a gap too narrow, by a few tenths of an eV or, in the widest, by over 2 eV, so levels may lie further from one edge or both than is given, and one just inside the true gap may be missed. The edges' error also passes into the formation energies of charged states, and of those with a shallow or localised carrier.", "This defect has settled charges or levels only in r²SCAN, so no other functional confirms them.", "The remaining notes are on the crystal's structure and ground state.", "The crystal lies 20 meV per atom above another structure of this formula, a measured one (COD 1528988) in space group P2_1/c."]}, "run_times": {"this_property": ["Our DFT code, r²SCAN single point, 11 runs: from 13 s (12 atoms, 96 k-points) to 4.0 min (96 atoms, 1 k-point, spin-polarised, charged cell) on 4 vCPUs, summing to 25 min.", "Our DFT code, HSE06 single point with band energies (12 atoms, 36 k-points, bands at 10 k-points): 60 s on 16 vCPUs (AMD EPYC).", "Our DFT code, r²SCAN single point with band energies (12 atoms, 128 k-points, bands at 4 k-points): 17 s on 4 vCPUs (AMD EPYC).", "Our DFT code, r²SCAN DFPT Γ-point phonons, permittivity and Born charges with their ground state (12 atoms, 96 k-points, further k-points of its own for the field's response): 32 s on 16 vCPUs (AMD EPYC).", "pydefect, finite-size charge corrections, 110 runs: 1 to 3 s each on 4 vCPUs, summing to 4.4 min.", "Its runs, timed or not, include those on the perfect crystal, and any on an element, but not those behind its hull of competing phases."]}}